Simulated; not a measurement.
{"series": "Ni between the atoms in 3C-SiC, at each charge, as a scatterer of heat", "what_changes": "the charge", "about": "These values are gathered from the members' own records, and the series may have further members that aren't given here. A pair of members is compared in the methods that have both. The methods disagree on it if two put it in opposite orders, each by more than any stated margin, and it's otherwise too close to tell if one is within that margin. Signs are counted likewise. A percentage is null where the mean size is within the margin. Agreement between methods doesn't show that they're right.", "quantities": [{"quantity": "the thermal resistivity that 1e20 defects per cm³ add at 300 K, in m K/kW", "methods_and_checks": ["Each value is from VASP's force constants in that method, our T-matrix for one defect, and phono3py's Boltzmann equation, with our own sum over the three lowest branches. HSE06 and PBEsol take part of their force constants from r²SCAN, so the three aren't independent. Scattering by free carriers is left out, and for dopants that give them the measured added resistivity is typically four times r²SCAN's. For other impurities r²SCAN's is typically off by a factor of 1.6, either way. Both missed our pass mark of 1.5. Defects nearly always lower the conductivity, so the tally of signs says little here."], "members": [{"member": "a charge of +1", "note": "It's rough in HSE06, for a reason that its own record gives.", "HSE06": 3.23}, {"member": "a charge of 0", "r²SCAN": 2.58, "HSE06": 2.53, "PBEsol": 2.88}]}, {"quantity": "the fall in the conductivity, as a mean over directions, at 300 K with 1e20 defects per cm³, in per cent", "methods_and_checks": ["Each value is from VASP's force constants in that method, our T-matrix for one defect, and phono3py's Boltzmann equation, with our own sum over the three lowest branches. HSE06 and PBEsol take part of their force constants from r²SCAN, so the three aren't independent. Scattering by free carriers is left out, and for dopants that give them the measured added resistivity is typically four times r²SCAN's. For other impurities r²SCAN's is typically off by a factor of 1.6, either way. Both missed our pass mark of 1.5. Defects nearly always lower the conductivity, so the tally of signs says little here."], "members": [{"member": "a charge of +1", "note": "It's rough in HSE06, for a reason that its own record gives.", "HSE06": 62.5}, {"member": "a charge of 0", "r²SCAN": 55.1, "HSE06": 56.7, "PBEsol": 57.1}]}]}